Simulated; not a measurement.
{"formula": "Hf6ZnSb2", "space_group": "P-62m", "property": "optical response and colour of a metal", "method": {"name": "r²SCAN", "program": "dft", "known_error": "In our tests on 21 metals, its reflectance near 633 nm missed the measured one by 4 percentage points in the median, but by 19 to 28 in copper, TiN and AuAl₂, and in an earlier test by 38 in VN."}, "notes": ["The spectrum is that of independent particles, without local fields or spin–orbit coupling. The free electrons' damping isn't calculated, but taken as 0.1 eV. The transitions between bands are smeared by 0.1 eV, and their lifetimes, which would smooth peaks and dips, are left out.", "A reflectance is a flat surface's at normal incidence, and the colour is that of its mirror reflection in daylight. They and ε are means over polarisations. The film is free-standing and has that mean ε, and the sunlight is AM1.5G. The sphere is far smaller than the wavelength, and a value for a range is a mean over photon energy.", "The lowest plasmon is taken as the first energy at which ε₁ rises through zero with an ε₂ under 2, or under 5 if that zero is sharp. The strongest peak of energy loss can lie far higher. Over 8 eV ε₁ often grazes zero, so the plasmon can be many eV wide, and another zero could have counted. Its energy hasn't been tested against measurement."], "structure": {"cell": {"a": 7.578, "c": 3.803}, "sites": [["Hf", "3f", 0.4012, 0, 0], ["Hf", "3g", 0.7577, 0, 0.5], ["Zn", "1a", 0, 0, 0], ["Sb", "2d", "1/3", "2/3", 0.5]], "relaxed_in": "r²SCAN", "starting_structure": "a calculated one from the Alexandria database"}, "values": {"unscreened_plasma_energy_of_free_electrons_eV": 2.82, "least_unscreened_plasma_energy_over_polarisations_eV": 1.78, "polarisation_of_plasmon_and_onset": "along c", "lowest_plasmon_eV": 17.76, "interband_onset_eV": null, "reflectance_percent": {"450 nm": 50, "550 nm": 51, "633 nm": 53, "650 nm": 53}, "permittivity_at_633_nm": {"ε1": 3.5, "ε2": 22}, "interband_ε2": {"0.5 eV": 30, "0.75 eV": 27, "1 eV": 30, "1.25 eV": 26, "1.5 eV": 24, "2 eV": 21, "3 eV": 13, "5 eV": 9.8}, "colour_CIELAB": {"L*": 77, "a*": 0, "b*": 2, "C*": 2}, "sunlight_absorbed_by_an_opaque_piece_percent": 47, "daylight_through_a_10_nm_film_percent": 23, "width_of_hyperbolic_range_eV": 0.0, "absorption_of_a_small_sphere_in_water_um2_per_um3": {"400 to 700 nm": 14, "700 to 1350 nm": 4.3}, "mean_interband_ε2_from_800_to_2500_nm": 27}, "ground_state": {"method": "r²SCAN", "program": "dft", "energy_above_hull_meV_per_atom": 0, "magnetic_order": "none"}, "notes_on_the_results": {"notes": ["The free electrons' plasma energy is 2.82 eV (1.8 across c and 4.2 along c). The plasmon is given for light polarised along c, where the crystal conducts best. That polarisation's ε₁ first rises through zero at 0.74 eV, but with an ε₂ of 13 that is too damped to count as a plasmon. The lowest zero that is sharp, or has little loss, is the plasmon at 17.76 eV.", "Up to 8 eV, the mean ε₂ of the transitions between bands has a local peak of 13 at 4.4 eV. For light polarised along c, the ε₂ of the transitions between bands is already over 1 at 0.3 eV, the lowest energy that is looked at, so no onset is given. A clear window, in which it stays under 1 just above the plasmon, is looked for only where the plasmon lies under 5 eV.", "At 633 nm, depending on the polarisation, it reflects 52% across c and 55% along c, a contrast of 3 points.", "Between 0.5 and 5 eV, a small sphere of it in water absorbs with its most prominent peak at 4.09 eV, where its cross-section for each volume is 37 μm² per μm³ and ε is −0.22 + 9.0i for the polarisation that absorbs most. By 5 eV that cross-section has risen further, to 50. The sphere's plasmon needs ε₁ near −3.5 and a small ε₂.", "From 4.44 eV to 5.12 eV, ε₁ is negative for one polarisation and positive for another, and that is the widest of several such stretches. But to count as hyperbolic it has to be larger in size than ε₂ in both, and no such range is 0.05 eV wide. Within that stretch it comes nearest at 4.56 eV, where ε is −1.8 + 12i across c and 1.6 + 11i along c."]}, "run_times": {"this_property": ["r²SCAN single point with independent-particle optics (9 atoms, 432 k-points, 185 bands, k·p interpolation between the k-points): 2.4 min on 4 vCPUs (AMD EPYC)."]}}